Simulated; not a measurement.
{"formula": "FeSb3(PO4)6", "space_group": "R3", "property": "band gap", "method": {"name": "HSE06, without phonons or spin–orbit coupling, but for the values that name the coupling", "program": "dft", "known_error": "In our tests on 44 magnetic insulators of 3d metals, HSE06 missed the measured gap, mostly an edge of absorption, by 0.7 eV on average, and was usually too wide."}, "notes": ["The least direct gap is taken within one spin.", "HSE06's band edges were sought on its k-mesh, at points where the ground state's bands lie at or near their edges, and where its own levels pointed to a narrower gap. So a place that symmetry doesn't fix is usually taken from those bands, and is only rough.", "Excitations within a partly filled d shell can absorb light far below this gap.", "That is with the moments along c, and is only an estimate, since a magnet's band edges may be other states in the two methods.", "Coordinates of k are in the reciprocal axes of the conventional cell.", "The remaining notes are on the crystal's structure and ground state.", "r²SCAN+U can choose the wrong magnetic order, or give one to a crystal that really has none."], "caution": "The crystal's structure or ground state is in some doubt; see the notes after the results.", "values": {"band_gap_eV": 4.66, "gap_type": "between opposite spins", "valence_top_at": "near k = (0, 0, 0.71)", "conduction_bottom_at": "Γ", "least_direct_gap_eV": 4.7, "least_direct_gap_at": "near k = (0, 0, 0.4)", "band_gap_with_spin_orbit_eV": 4.65, "sizes_of_the_largest_moments_within_atomic_spheres_μB": {"Fe": 4.13}}, "structure": {"cell": {"a": 8.29, "c": 22.41}, "sites": [["Fe", "3a", 0, 0, -0.0006], ["Sb", "3a", 0, 0, 0.2087], ["Sb", "3a", 0, 0, 0.5079], ["Sb", "3a", 0, 0, 0.715], ["P", "9b", 0.0418, 0.6669, 0.2743], ["P", "9b", 0.0488, 0.3788, 0.7743], ["O", "9b", 0.0084, 0.2006, 0.0504], ["O", "9b", 0.0371, 0.8288, 0.9477], ["O", "9b", 0.0805, 0.8597, 0.5582], ["O", "9b", 0.0925, 0.8692, 0.2583], ["O", "9b", 0.1489, 0.6881, 0.3329], ["O", "9b", 0.1669, 0.4689, 0.4365], ["O", "9b", 0.193, 0.4421, 0.826], ["O", "9b", 0.1929, 0.4462, 0.1246]], "relaxed_in": "r²SCAN+U (U = 2.5 eV on Fe)", "starting_structure": "a calculated one from the Alexandria database"}, "ground_state": {"method": "r²SCAN+U", "program": "dft", "energy_above_hull_meV_per_atom": 0, "band_gap_eV": 3.49, "band_gap_with_spin_orbit_eV": 3.48, "magnetic_order": "ferromagnetic", "kind_of_order_is_decided_in_this_method": false}, "notes_on_the_results": {"notes": ["The valence top is in the majority spin, and the conduction bottom in the other.", "At their nearest, the two edges' k-points lie 0.20 Å⁻¹ apart.", "The gap with spin–orbit coupling is HSE06's, less the 0.01 eV that the coupling takes from the gap in r²SCAN+U on this structure.", "The remaining notes are on the crystal's structure and ground state.", "The magnetic order is undecided, since the lowest states are too close to rank with confidence. The spins lie 8.3 Å or more apart and hardly couple, so they would be paramagnetic at all but the lowest temperatures."]}, "run_times": {"this_property": ["HSE06 single point with band energies (34 atoms, 16 k-points, bands at 5 k-points, spin-polarised): 2.3 min on 16 vCPUs (AMD EPYC)."]}}